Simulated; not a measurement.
{"formula": "K3Ce3PaSe8", "space_group": "R-3m", "property": "a calculation that gave no result", "of": {"calculation": "a fit to the energies of spin orders", "settings": {"transition": "Curie"}}, "method": {"name": "a fit to the energies of spin orders, for the crystal as relaxed in r²SCAN+rVV10", "program": "The DFT code for the ground state"}, "notes": ["The remaining notes are on the crystal's structure and ground state.", "Few compounds of Pa have been made, so a missing competing phase is likelier than usual.", "r²SCAN leaves the 4f electron of trivalent Ce at the Fermi level, which can make an insulator a metal. A partly filled 4f shell has several states in r²SCAN, and a calculation can end in one that is up to 0.1 eV per atom above the lowest.", "A partly filled 5f shell has several states in r²SCAN, and a calculation can end in one that is up to 0.1 eV per atom above the lowest, with another gap and another ranking of the magnetic orders.", "r²SCAN puts the filled 5f levels of protactinium too high and the empty ones too low, so the real gap may be much wider than r²SCAN's.", "With spin–orbit coupling a gap in r²SCAN+rVV10 is usually too narrow, so it needn't be nearer the real one than the gap without.", "r²SCAN+rVV10 can choose the wrong magnetic order, or give one to a crystal that really has none."], "caution": "The crystal's structure or ground state is in some doubt; see the notes after the results.", "structure": {"cell": {"a": 8.661, "c": 22.787}, "sites": [["K", "9d", 0.5, 0, 0.5], ["Ce", "9e", 0.5, 0, 0], ["Pa", "3a", 0, 0, 0], ["Se", "6c", 0, 0, 0.2623], ["Se", "18h", 0.161, 0.839, 0.0689]], "relaxed_in": "r²SCAN+rVV10", "starting_structure": "a calculated one from the Alexandria database"}, "ground_state": {"method": "r²SCAN+rVV10", "program": "dft", "energy_above_hull_meV_per_atom": 23, "magnetic_order": "ferromagnetic", "kind_of_order_is_decided_in_this_method": false}, "notes_on_the_results": {"notes": ["The calculation in r²SCAN+rVV10 gave no ordering temperature. The couplings were to be fitted to the energies of collinear orders. 14 runs were made, in cells of up to 30 atoms, of which 6 are left out, for moments that changed their sizes or directions. The k-meshes have 24 to 50 points. That leaves too few to fix the couplings, so there are no values. Spins that turn over or change size with their order don't follow a Heisenberg model.", "The remaining notes are on the crystal's structure and ground state.", "The ground state's moments on protactinium are the spins alone, without the orbital moments that spin–orbit coupling brings. The real moments on protactinium, and their order, may be quite different, or they may vanish.", "The magnetic order is undecided, since the lowest states are too close to rank with confidence."]}, "run_times": {"this_calculation": ["r²SCAN+rVV10 single point, 14 runs (spin-polarised): from 59 s (15 atoms, 50 k-points) to 53 min (30 atoms, 24 k-points) on 16 vCPUs, summing to 3.5 h.", "r²SCAN+rVV10 single point, with its SCF unconverged, 2 runs (spin-polarised): 3.6 min (15 atoms, 50 k-points) and 14 min (30 atoms, 24 k-points) on 16 vCPUs (Intel Xeon).", "Together these used 61 vCPU-hours."]}}